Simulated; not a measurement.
{"material": "amorphous MgO on InP", "family": "amorphous insulators on silicon, germanium and other cubic channels", "design": {"channel": "InP", "host": "Mg", "guest": null, "share": 0.4, "nitrogen": 0}, "what": "one periodic stack of amorphous MgO and InP(001), with two interfaces", "formula": "In48Mg91O103P40", "method": "A stack is periodic, with two abrupt interfaces on InP(001), and has no native oxide, interlayer, hydrogen or fixed charge. Both of the channel's faces end in In. The insulator has just enough extra anions to take the electrons of the faces' cut bonds. The insulator was melted and quenched between the faces by the learned potential PET-MAD, with every mass set to 25 u, under restraints that keep the channel whole, its back bonds free of anions, the anions apart and the film unpolarised. Then r²SCAN relaxed it for up to about eight steps at one k-point, with the channel's inner planes held, and lined up the two sides by the potentials at their atoms. The insulator's edges are medians over 6 cells of the glass alone, which PET-MAD quenched and r²SCAN relaxed. They are from PBE0 with 1/ε∞ of exact exchange, in one snapshot of PET-MAD's zero-point and 300 K vibrations. The channel's edges are HSE06's at r²SCAN's lattice, with the valence edge raised as spin–orbit coupling raises r²SCAN's. The code is our DFT code, but for the channel's lattice and spin–orbit shift and the glass's ε∞, which are VASP's.", "check_against_measurements": {"summary": "This method failed its check, against internal photoemission from one group on 12 channels and photoemission from seven groups on silicon. Between channels, a change in the insulator's conduction edge over the channel's valence edge was 0.68 eV off (root mean square), where 0.5 was allowed and predicting no change gives 0.70. A change of insulator was 0.69 eV off for electrons, against 0.64, and 0.87 for holes, against 0.92. Without silica, both were about twice as far off as predicting no change. Against internal photoemission, the conduction edges of insulators other than silica lay 0.5 eV too low on silicon, on average, and 0.5 eV too high on germanium. Barriers for holes were 0.7 eV too high on average, and Al₂O₃'s and HfO₂'s on silicon 0.9 to 2.3 eV too high. Nine of the alloy channels weren't compared, SiGe among them. The channel's gap, which the barrier for electrons subtracts, is unchecked, as are the density, the permittivity and the bonds.", "properties": {}}, "caveats": ["The potential feels no long-range field, and it sets where the ions near the interface end up, and so the interface's dipole. Melting eight pairs again in r²SCAN moved their mean barriers by up to 0.7 eV, and the standard errors leave that out.", "A stack has a gap if r²SCAN gives it over 0.3 eV at its one k-point. The others are averaged in, and the mean is unsound if they are the majority.", "By our own rule, a cell is partly crystallised if its cations' strongest Bragg peak is over half a perfect crystal's. Glassy ones have 0.15 to 0.4 of it, and some lie between.", "The hybrid's gaps of these glasses can miss those of real films by about 2 eV either way. Silica's is 9.9 eV against a measured 8.9 (Afanas'ev and Stesmans, 2000)."], "this_stack": {"electron_barrier_ev": 2.115, "hole_barrier_ev": 2.216, "r2scan_gap_at_one_k_point_ev": 1.756}, "mean_of_all_stacks": {"electron_barrier_ev": 2.18, "hole_barrier_ev": 2.151, "percent_with_a_gap": 100.0}, "partly_crystallised": false, "strongest_bragg_peak_of_the_cations": 0.157, "mean_atom_of_the_channel_faces": {"bonds_to_insulator_anions": 2.25, "bonds_to_insulator_cations": 0.625, "bonds_along_the_face": 0.0, "share_with_under_four_bonds": 0.0}, "largest_force_left_ev_angstrom": 0.057, "quench_ps": 13.8, "structure_from_learned_potential": {"lattice_angstrom": [[11.81, 0.0, 0.0], [0.0, 11.81, 0.0], [0.0, 0.0, 34.039]], "sites_fractional": [["In", 0.012, 0.0128, 0.4218], ["In", 0.248, 0.2184, 0.4409], ["In", 0.0545, 0.5457, 0.4396], ["In", 0.2648, 0.7831, 0.4343], ["In", 0.5055, 0.9871, 0.4261], ["In", 0.7257, 0.2341, 0.4461], ["In", 0.5058, 0.5133, 0.433], ["In", 0.7411, 0.7342, 0.4336], ["P", 0.1395, 0.3795, 0.3989], ["P", 0.3814, 0.1298, 0.3903], ["P", 0.1326, 0.8789, 0.3855], ["P", 0.3718, 0.6333, 0.3924], ["P", 0.6311, 0.3739, 0.3945], ["P", 0.8625, 0.1363, 0.3912], ["P", 0.6354, 0.8657, 0.3863], ["P", 0.8892, 0.6236, 0.3954], ["In", 0.0026, 0.2581, 0.3502], ["In", 0.2575, 0.0082, 0.345], ["In", 0.9995, 0.7497, 0.3467], ["In", 0.2518, 0.5011, 0.3486], ["In", 0.5068, 0.2576, 0.3477], ["In", 0.7535, 0.0045, 0.346], ["In", 0.4984, 0.7468, 0.346], ["In", 0.7544, 0.4991, 0.3494], ["P", 0.125, 0.125, 0.3036], ["P", 0.375, 0.375, 0.3036], ["P", 0.125, 0.625, 0.3036], ["P", 0.375, 0.875, 0.3036], ["P", 0.625, 0.125, 0.3036], ["P", 0.875, 0.375, 0.3036], ["P", 0.625, 0.625, 0.3036], ["P", 0.875, 0.875, 0.3036], ["In", 0.0, 0.0, 0.2602], ["In", 0.25, 0.25, 0.2602], ["In", 0.0, 0.5, 0.2602], ["In", 0.25, 0.75, 0.2602], ["In", 0.5, 0.0, 0.2602], ["In", 0.75, 0.25, 0.2602], ["In", 0.5, 0.5, 0.2602], ["In", 0.75, 0.75, 0.2602], ["P", 0.125, 0.375, 0.2168], ["P", 0.375, 0.125, 0.2168], ["P", 0.125, 0.875, 0.2168], ["P", 0.375, 0.625, 0.2168], ["P", 0.625, 0.375, 0.2168], ["P", 0.875, 0.125, 0.2168], ["P", 0.625, 0.875, 0.2168], ["P", 0.875, 0.625, 0.2168], ["In", 0.0, 0.25, 0.1735], ["In", 0.25, 0.0, 0.1735], ["In", 0.0, 0.75, 0.1735], ["In", 0.25, 0.5, 0.1735], ["In", 0.5, 0.25, 0.1735], ["In", 0.75, 0.0, 0.1735], ["In", 0.5, 0.75, 0.1735], ["In", 0.75, 0.5, 0.1735], ["P", 0.125, 0.125, 0.1301], ["P", 0.375, 0.375, 0.1301], ["P", 0.125, 0.625, 0.1301], ["P", 0.375, 0.875, 0.1301], ["P", 0.625, 0.125, 0.1301], ["P", 0.875, 0.375, 0.1301], ["P", 0.625, 0.625, 0.1301], ["P", 0.875, 0.875, 0.1301], ["In", 0.0027, 0.9999, 0.0876], ["In", 0.2623, 0.2394, 0.0864], ["In", 0.0018, 0.5006, 0.0887], ["In", 0.2505, 0.749, 0.0853], ["In", 0.4918, 0.0065, 0.0836], ["In", 0.7492, 0.2522, 0.0875], ["In", 0.5022, 0.4996, 0.0846], ["In", 0.7456, 0.7535, 0.0868], ["P", 0.1454, 0.3855, 0.0482], ["P", 0.3743, 0.1282, 0.0356], ["P", 0.1339, 0.8862, 0.0436], ["P", 0.3751, 0.621, 0.0369], ["P", 0.6352, 0.3776, 0.0396], ["P", 0.8854, 0.1361, 0.0456], ["P", 0.6263, 0.8812, 0.0409], ["P", 0.8772, 0.6256, 0.047], ["In", 0.0244, 0.2646, 0.0077], ["In", 0.2322, 0.9981, 0.9852], ["In", 0.9913, 0.768, 0.0081], ["In", 0.2688, 0.4719, 0.9943], ["In", 0.5212, 0.259, 0.9903], ["In", 0.7529, 0.0222, 0.0016], ["In", 0.481, 0.7744, 0.9985], ["In", 0.7866, 0.4867, 0.0001], ["Mg", 0.5134, 0.5687, 0.8527], ["Mg", 0.0957, 0.4643, 0.7284], ["Mg", 0.4089, 0.7218, 0.906], ["Mg", 0.3291, 0.9689, 0.8856], ["Mg", 0.4874, 0.1272, 0.669], ["Mg", 0.8989, 0.2483, 0.9403], ["O", 0.5753, 0.3176, 0.8433], ["Mg", 0.6703, 0.3343, 0.8906], ["O", 0.3139, 0.132, 0.6774], ["Mg", 0.892, 0.3233, 0.5988], ["O", 0.061, 0.2218, 0.8648], ["Mg", 0.0923, 0.5358, 0.8023], ["Mg", 0.4569, 0.0224, 0.9482], ["Mg", 0.9378, 0.6867, 0.6854], ["O", 0.0685, 0.6805, 0.9633], ["Mg", 0.5639, 0.8888, 0.6653], ["Mg", 0.3006, 0.3077, 0.679], ["O", 0.3781, 0.8951, 0.9735], ["Mg", 0.1487, 0.8264, 0.8489], ["O", 0.8242, 0.5802, 0.7016], ["Mg", 0.5827, 0.0191, 0.8408], ["Mg", 0.0413, 0.2104, 0.69], ["Mg", 0.0655, 0.781, 0.5997], ["O", 0.6724, 0.3192, 0.7654], ["Mg", 0.9171, 0.9628, 0.937], ["Mg", 0.7238, 0.1591, 0.7381], ["Mg", 0.6741, 0.2138, 0.8134], ["O", 0.6382, 0.0646, 0.4585], ["O", 0.9377, 0.0317, 0.881], ["O", 0.6245, 0.0822, 0.7841], ["O", 0.616, 0.1778, 0.5707], ["O", 0.4078, 0.4011, 0.7111], ["Mg", 0.5918, 0.1036, 0.516], ["O", 0.4749, 0.7245, 0.5397], ["O", 0.7495, 0.8909, 0.9157], ["O", 0.6849, 0.1335, 0.8688], ["O", 0.9633, 0.9468, 0.7985], ["Mg", 0.771, 0.9781, 0.4779], ["Mg", 0.0252, 0.5265, 0.9474], ["Mg", 0.1269, 0.5461, 0.6437], ["O", 0.0553, 0.6929, 0.814], ["Mg", 0.1957, 0.204, 0.5459], ["Mg", 0.7357, 0.73, 0.813], ["Mg", 0.9292, 0.3855, 0.5173], ["Mg", 0.238, 0.2563, 0.9354], ["O", 0.5101, 0.7321, 0.8581], ["Mg", 0.8022, 0.8539, 0.7225], ["Mg", 0.4222, 0.8091, 0.7185], ["O", 0.4198, 0.5601, 0.6186], ["Mg", 0.7432, 0.7682, 0.9552], ["O", 0.8396, 0.1744, 0.8062], ["O", 0.0725, 0.2132, 0.9505], ["Mg", 0.9824, 0.1384, 0.4942], ["Mg", 0.268, 0.7084, 0.7681], ["O", 0.7602, 0.0409, 0.5315], ["O", 0.5154, 0.9681, 0.8971], ["Mg", 0.5943, 0.5517, 0.9334], ["O", 0.4431, 0.7212, 0.766], ["O", 0.0201, 0.5171, 0.4998], ["Mg", 0.0957, 0.0797, 0.9025], ["Mg", 0.6212, 0.8329, 0.884], ["Mg", 0.778, 0.7761, 0.6247], ["O", 0.9405, 0.9769, 0.4773], ["Mg", 0.0606, 0.9371, 0.5204], ["Mg", 0.5452, 0.595, 0.7611], ["Mg", 0.7898, 0.0028, 0.7946], ["O", 0.9544, 0.5305, 0.8955], ["Mg", 0.3375, 0.4377, 0.7629], ["Mg", 0.8494, 0.1643, 0.8643], ["Mg", 0.9749, 0.6676, 0.8637], ["O", 0.4628, 0.4423, 0.4846], ["Mg", 0.3933, 0.3365, 0.5198], ["Mg", 0.7764, 0.2219, 0.6627], ["O", 0.1045, 0.9584, 0.616], ["O", 0.504, 0.4022, 0.5636], ["O", 0.4052, 0.5465, 0.8999], ["Mg", 0.1115, 0.3449, 0.6103], ["Mg", 0.4747, 0.0374, 0.7631], ["O", 0.8406, 0.3115, 0.8916], ["Mg", 0.4296, 0.807, 0.8157], ["O", 0.0887, 0.0447, 0.6987], ["O", 0.071, 0.5925, 0.6948], ["O", 0.6525, 0.5699, 0.5411], ["O", 0.84, 0.1455, 0.6108], ["Mg", 0.2098, 0.2092, 0.7577], ["Mg", 0.758, 0.2218, 0.5368], ["Mg", 0.0196, 0.9217, 0.6667], ["O", 0.4797, 0.9634, 0.7102], ["O", 0.3616, 0.334, 0.9684], ["O", 0.1808, 0.7073, 0.6379], ["O", 0.8829, 0.2315, 0.7106], ["Mg", 0.678, 0.6427, 0.6803], ["Mg", 0.1491, 0.7375, 0.6938], ["O", 0.3727, 0.9091, 0.4574], ["O", 0.4732, 0.0097, 0.5388], ["O", 0.8154, 0.0098, 0.737], ["O", 0.2221, 0.8968, 0.5271], ["O", 0.4517, 0.2642, 0.6295], ["O", 0.269, 0.8075, 0.8965], ["O", 0.5913, 0.1025, 0.968], ["O", 0.9394, 0.791, 0.6384], ["O", 0.2585, 0.8236, 0.7214], ["Mg", 0.6327, 0.4305, 0.8053], ["Mg", 0.4529, 0.5417, 0.6755], ["O", 0.6488, 0.5085, 0.8799], ["O", 0.8002, 0.379, 0.5534], ["Mg", 0.6129, 0.6984, 0.5084], ["O", 0.0405, 0.3375, 0.5575], ["Mg", 0.126, 0.8024, 0.9286], ["Mg", 0.8306, 0.5674, 0.7582], ["O", 0.2927, 0.3056, 0.796], ["Mg", 0.3667, 0.3997, 0.6024], ["O", 0.9788, 0.8084, 0.5457], ["O", 0.0705, 0.2019, 0.6323], ["Mg", 0.8626, 0.8759, 0.867], ["Mg", 0.0611, 0.6837, 0.5157], ["O", 0.7093, 0.8095, 0.6778], ["O", 0.233, 0.4153, 0.6389], ["O", 0.2144, 0.5494, 0.7625], ["Mg", 0.9969, 0.092, 0.5959], ["Mg", 0.9903, 0.3797, 0.8735], ["Mg", 0.6997, 0.0427, 0.5916], ["O", 0.5518, 0.7194, 0.9435], ["O", 0.9835, 0.4483, 0.6283], ["O", 0.4712, 0.7304, 0.6717], ["Mg", 0.5029, 0.577, 0.5686], ["O", 0.9208, 0.3908, 0.9754], ["O", 0.018, 0.8105, 0.8857], ["O", 0.8283, 0.7436, 0.7655], ["Mg", 0.4186, 0.3337, 0.8311], ["O", 0.0591, 0.1653, 0.7762], ["O", 0.8684, 0.2527, 0.488], ["O", 0.0589, 0.0937, 0.5422], ["Mg", 0.9833, 0.036, 0.7461], ["O", 0.2994, 0.0889, 0.9319], ["O", 0.4373, 0.9724, 0.8186], ["O", 0.2643, 0.8188, 0.809], ["O", 0.708, 0.8947, 0.8327], ["O", 0.746, 0.3643, 0.6314], ["Mg", 0.3387, 0.0042, 0.5049], ["Mg", 0.6807, 0.0532, 0.9184], ["Mg", 0.2753, 0.9837, 0.8052], ["Mg", 0.2023, 0.1034, 0.6371], ["O", 0.3137, 0.1888, 0.4981], ["O", 0.5811, 0.3716, 0.9405], ["O", 0.1048, 0.1299, 0.4547], ["O", 0.178, 0.457, 0.9418], ["O", 0.751, 0.5963, 0.9521], ["Mg", 0.7459, 0.5128, 0.5819], ["O", 0.5863, 0.5335, 0.7091], ["Mg", 0.0334, 0.0791, 0.827], ["O", 0.7009, 0.8656, 0.5842], ["Mg", 0.8134, 0.8645, 0.5412], ["Mg", 0.4555, 0.118, 0.5886], ["O", 0.2646, 0.3637, 0.5548], ["O", 0.3569, 0.8373, 0.5935], ["Mg", 0.8394, 0.4859, 0.6557], ["Mg", 0.2455, 0.9517, 0.5817], ["O", 0.0919, 0.9593, 0.9474], ["O", 0.5462, 0.0125, 0.6261], ["O", 0.2832, 0.1108, 0.5855], ["O", 0.8225, 0.1009, 0.9507], ["Mg", 0.512, 0.8728, 0.5715], ["Mg", 0.4311, 0.3859, 0.9183], ["Mg", 0.2446, 0.4858, 0.8896], ["Mg", 0.6066, 0.4222, 0.5168], ["O", 0.8134, 0.7057, 0.8626], ["Mg", 0.58, 0.3586, 0.717], ["O", 0.6352, 0.2657, 0.4977], ["O", 0.6283, 0.2054, 0.692], ["O", 0.998, 0.8207, 0.7151], ["Mg", 0.7949, 0.5686, 0.8942], ["Mg", 0.3066, 0.751, 0.5445], ["O", 0.9693, 0.4531, 0.7706], ["O", 0.6182, 0.6308, 0.4558], ["O", 0.1373, 0.6914, 0.4631], ["O", 0.1769, 0.6395, 0.5531], ["Mg", 0.9292, 0.2783, 0.7679], ["Mg", 0.5945, 0.3108, 0.6039], ["O", 0.4663, 0.486, 0.802], ["Mg", 0.1906, 0.2971, 0.8411], ["O", 0.1846, 0.0093, 0.8534], ["O", 0.8586, 0.8654, 0.9833], ["Mg", 0.1472, 0.4749, 0.5412], ["O", 0.6864, 0.5801, 0.7917], ["Mg", 0.9824, 0.7954, 0.7756], ["O", 0.3171, 0.326, 0.8818], ["O", 0.738, 0.8147, 0.4902], ["O", 0.1575, 0.3129, 0.7148], ["Mg", 0.3501, 0.7143, 0.6303], ["O", 0.75, 0.6111, 0.6269], ["O", 0.3054, 0.0736, 0.7602], ["O", 0.1315, 0.4523, 0.8494], ["Mg", 0.2629, 0.002, 0.7115]]}, "structure_after_r2scan": {"lattice_angstrom": [[11.81, 0.0, 0.0], [0.0, 11.81, 0.0], [0.0, 0.0, 34.039]], "sites_fractional": [["In", 0.0059, 0.0103, 0.4212], ["In", 0.243, 0.2095, 0.4408], ["In", 0.0455, 0.5368, 0.4391], ["In", 0.2558, 0.7768, 0.4351], ["In", 0.5009, 0.9798, 0.426], ["In", 0.7187, 0.2242, 0.447], ["In", 0.5002, 0.5062, 0.433], ["In", 0.7352, 0.725, 0.4344], ["P", 0.1376, 0.3738, 0.3989], ["P", 0.3799, 0.1259, 0.3903], ["P", 0.1293, 0.8768, 0.3856], ["P", 0.3681, 0.6304, 0.3929], ["P", 0.6292, 0.3693, 0.3949], ["P", 0.8576, 0.1349, 0.391], ["P", 0.6339, 0.8607, 0.3867], ["P", 0.8846, 0.6196, 0.3949], ["In", 0.0003, 0.2558, 0.3508], ["In", 0.2553, 0.0055, 0.3454], ["In", 0.997, 0.7473, 0.3471], ["In", 0.2492, 0.4982, 0.3491], ["In", 0.5048, 0.2552, 0.3479], ["In", 0.7509, 0.0014, 0.3463], ["In", 0.4956, 0.7438, 0.3466], ["In", 0.7512, 0.4959, 0.3498], ["P", 0.125, 0.125, 0.3036], ["P", 0.375, 0.375, 0.3036], ["P", 0.125, 0.625, 0.3036], ["P", 0.375, 0.875, 0.3036], ["P", 0.625, 0.125, 0.3036], ["P", 0.875, 0.375, 0.3036], ["P", 0.625, 0.625, 0.3036], ["P", 0.875, 0.875, 0.3036], ["In", 0.0, 0.0, 0.2602], ["In", 0.25, 0.25, 0.2602], ["In", 0.0, 0.5, 0.2602], ["In", 0.25, 0.75, 0.2602], ["In", 0.5, 0.0, 0.2602], ["In", 0.75, 0.25, 0.2602], ["In", 0.5, 0.5, 0.2602], ["In", 0.75, 0.75, 0.2602], ["P", 0.125, 0.375, 0.2168], ["P", 0.375, 0.125, 0.2168], ["P", 0.125, 0.875, 0.2168], ["P", 0.375, 0.625, 0.2168], ["P", 0.625, 0.375, 0.2168], ["P", 0.875, 0.125, 0.2168], ["P", 0.625, 0.875, 0.2168], ["P", 0.875, 0.625, 0.2168], ["In", 0.0, 0.25, 0.1735], ["In", 0.25, 0.0, 0.1735], ["In", 0.0, 0.75, 0.1735], ["In", 0.25, 0.5, 0.1735], ["In", 0.5, 0.25, 0.1735], ["In", 0.75, 0.0, 0.1735], ["In", 0.5, 0.75, 0.1735], ["In", 0.75, 0.5, 0.1735], ["P", 0.125, 0.125, 0.1301], ["P", 0.375, 0.375, 0.1301], ["P", 0.125, 0.625, 0.1301], ["P", 0.375, 0.875, 0.1301], ["P", 0.625, 0.125, 0.1301], ["P", 0.875, 0.375, 0.1301], ["P", 0.625, 0.625, 0.1301], ["P", 0.875, 0.875, 0.1301], ["In", 0.0003, 0.0013, 0.0875], ["In", 0.2594, 0.2412, 0.086], ["In", 0.999, 0.5024, 0.0886], ["In", 0.2492, 0.7488, 0.0847], ["In", 0.4885, 0.0075, 0.0831], ["In", 0.7473, 0.2529, 0.0872], ["In", 0.5002, 0.4998, 0.0842], ["In", 0.7429, 0.7546, 0.0865], ["P", 0.1364, 0.3829, 0.048], ["P", 0.3651, 0.1245, 0.0353], ["P", 0.1269, 0.8831, 0.0434], ["P", 0.3682, 0.616, 0.0359], ["P", 0.626, 0.3719, 0.0395], ["P", 0.8781, 0.1318, 0.0451], ["P", 0.6182, 0.8773, 0.0401], ["P", 0.8696, 0.6219, 0.0469], ["In", 0.0132, 0.263, 0.0072], ["In", 0.2164, 0.9918, 0.984], ["In", 0.9821, 0.7653, 0.0083], ["In", 0.2558, 0.4673, 0.9932], ["In", 0.5062, 0.2528, 0.9905], ["In", 0.744, 0.0167, 0.0015], ["In", 0.4691, 0.7726, 0.9976], ["In", 0.7751, 0.4819, 0.0007], ["Mg", 0.4962, 0.5597, 0.8531], ["Mg", 0.0709, 0.4529, 0.7288], ["Mg", 0.3885, 0.7121, 0.9059], ["Mg", 0.3133, 0.9601, 0.8835], ["Mg", 0.4642, 0.1078, 0.6694], ["Mg", 0.8835, 0.2407, 0.9403], ["O", 0.5515, 0.3122, 0.8445], ["Mg", 0.6504, 0.3291, 0.8913], ["O", 0.2886, 0.1186, 0.677], ["Mg", 0.8685, 0.2928, 0.6052], ["O", 0.0384, 0.2145, 0.8658], ["Mg", 0.0692, 0.5277, 0.8028], ["Mg", 0.4394, 0.0172, 0.9476], ["Mg", 0.9138, 0.671, 0.6851], ["O", 0.0549, 0.6741, 0.9635], ["Mg", 0.5409, 0.8696, 0.666], ["Mg", 0.2759, 0.2961, 0.6788], ["O", 0.3627, 0.8898, 0.9734], ["Mg", 0.1246, 0.8194, 0.849], ["O", 0.8058, 0.56, 0.7033], ["Mg", 0.5584, 0.0065, 0.8421], ["Mg", 0.0205, 0.1976, 0.6886], ["Mg", 0.0443, 0.7763, 0.6018], ["O", 0.6421, 0.3046, 0.7653], ["Mg", 0.901, 0.9539, 0.9362], ["Mg", 0.6932, 0.1455, 0.741], ["Mg", 0.6467, 0.2028, 0.8149], ["O", 0.6335, 0.0544, 0.4591], ["O", 0.9164, 0.0238, 0.8805], ["O", 0.5965, 0.0699, 0.7861], ["O", 0.6069, 0.161, 0.5712], ["O", 0.3826, 0.3905, 0.7105], ["Mg", 0.5838, 0.0886, 0.5166], ["O", 0.4707, 0.7105, 0.5406], ["O", 0.7313, 0.8832, 0.9168], ["O", 0.6627, 0.1247, 0.8691], ["O", 0.9369, 0.9383, 0.7987], ["Mg", 0.7653, 0.9666, 0.4783], ["Mg", 0.009, 0.5202, 0.9479], ["Mg", 0.1059, 0.5268, 0.6423], ["O", 0.0309, 0.6846, 0.8143], ["Mg", 0.1875, 0.1937, 0.5443], ["Mg", 0.7101, 0.7196, 0.8145], ["Mg", 0.9264, 0.3702, 0.5189], ["Mg", 0.2217, 0.2488, 0.9352], ["O", 0.4889, 0.7233, 0.8578], ["Mg", 0.7783, 0.84, 0.7229], ["Mg", 0.3927, 0.799, 0.7179], ["O", 0.4062, 0.5448, 0.6181], ["Mg", 0.7312, 0.7617, 0.9564], ["O", 0.8122, 0.1652, 0.8055], ["O", 0.058, 0.2063, 0.9506], ["Mg", 0.9764, 0.1283, 0.4953], ["Mg", 0.24, 0.7003, 0.7677], ["O", 0.7547, 0.0269, 0.5323], ["O", 0.4971, 0.9582, 0.8976], ["Mg", 0.5753, 0.5448, 0.9353], ["O", 0.4161, 0.7126, 0.766], ["O", 0.0129, 0.5039, 0.4989], ["Mg", 0.0773, 0.0729, 0.9025], ["Mg", 0.6002, 0.8211, 0.8863], ["Mg", 0.7575, 0.7591, 0.625], ["O", 0.9341, 0.9675, 0.4757], ["Mg", 0.0502, 0.9202, 0.5179], ["Mg", 0.5194, 0.5872, 0.7612], ["Mg", 0.7629, 0.9901, 0.7954], ["O", 0.935, 0.5232, 0.8965], ["Mg", 0.3129, 0.4281, 0.7625], ["Mg", 0.8269, 0.1568, 0.864], ["Mg", 0.9529, 0.6604, 0.8644], ["O", 0.4577, 0.4311, 0.484], ["Mg", 0.3957, 0.3182, 0.5188], ["Mg", 0.7524, 0.1971, 0.6663], ["O", 0.0892, 0.9436, 0.6173], ["O", 0.503, 0.3891, 0.564], ["O", 0.3851, 0.5378, 0.9005], ["Mg", 0.093, 0.329, 0.6069], ["Mg", 0.449, 0.0247, 0.7634], ["O", 0.82, 0.3042, 0.8919], ["Mg", 0.4028, 0.7961, 0.8162], ["O", 0.0588, 0.0335, 0.7006], ["O", 0.0478, 0.5755, 0.6926], ["O", 0.6508, 0.5559, 0.5412], ["O", 0.8241, 0.1199, 0.615], ["Mg", 0.1854, 0.1993, 0.7582], ["Mg", 0.749, 0.2082, 0.5369], ["Mg", 0.9946, 0.9107, 0.6686], ["O", 0.4599, 0.9498, 0.7105], ["O", 0.3443, 0.3267, 0.9681], ["O", 0.1578, 0.6892, 0.6355], ["O", 0.8642, 0.2156, 0.712], ["Mg", 0.6632, 0.6209, 0.6811], ["Mg", 0.1264, 0.721, 0.6919], ["O", 0.3671, 0.9021, 0.4563], ["O", 0.4637, 0.9954, 0.5384], ["O", 0.7856, 0.997, 0.7376], ["O", 0.2127, 0.8812, 0.5239], ["O", 0.4368, 0.2441, 0.6283], ["O", 0.25, 0.7996, 0.8958], ["O", 0.5742, 0.0962, 0.9677], ["O", 0.9172, 0.7812, 0.6387], ["O", 0.2292, 0.8133, 0.7205], ["Mg", 0.6047, 0.4182, 0.8033], ["Mg", 0.4306, 0.5343, 0.6757], ["O", 0.6285, 0.5021, 0.8822], ["O", 0.8013, 0.3578, 0.5571], ["Mg", 0.6092, 0.687, 0.5096], ["O", 0.0527, 0.3161, 0.5508], ["Mg", 0.1087, 0.7954, 0.9283], ["Mg", 0.807, 0.5568, 0.7599], ["O", 0.2693, 0.2958, 0.7959], ["Mg", 0.356, 0.3838, 0.6017], ["O", 0.9722, 0.7924, 0.546], ["O", 0.0503, 0.1875, 0.6302], ["Mg", 0.8398, 0.8678, 0.867], ["Mg", 0.0598, 0.6677, 0.5157], ["O", 0.6867, 0.7885, 0.6781], ["O", 0.2144, 0.3979, 0.6362], ["O", 0.1892, 0.54, 0.7621], ["Mg", 0.9805, 0.0703, 0.5957], ["Mg", 0.969, 0.373, 0.8736], ["Mg", 0.6865, 0.0249, 0.5923], ["O", 0.5339, 0.7138, 0.9424], ["O", 0.9635, 0.4254, 0.6267], ["O", 0.4397, 0.7166, 0.6719], ["Mg", 0.4973, 0.5624, 0.5695], ["O", 0.9071, 0.3849, 0.9751], ["O", 0.9961, 0.8031, 0.8866], ["O", 0.8024, 0.7324, 0.7668], ["Mg", 0.3944, 0.3275, 0.8313], ["O", 0.0361, 0.1576, 0.7782], ["O", 0.8592, 0.24, 0.4888], ["O", 0.048, 0.0724, 0.5428], ["Mg", 0.9513, 0.0357, 0.7471], ["O", 0.2823, 0.0818, 0.9312], ["O", 0.4082, 0.9627, 0.8213], ["O", 0.2377, 0.8097, 0.8086], ["O", 0.6843, 0.8841, 0.834], ["O", 0.7285, 0.3399, 0.6354], ["Mg", 0.3306, 0.9932, 0.5041], ["Mg", 0.6632, 0.0447, 0.9189], ["Mg", 0.2487, 0.9744, 0.805], ["Mg", 0.1871, 0.0924, 0.6338], ["O", 0.3099, 0.1736, 0.4969], ["O", 0.5628, 0.3645, 0.9416], ["O", 0.0971, 0.1265, 0.4549], ["O", 0.1605, 0.4507, 0.9421], ["O", 0.7329, 0.5907, 0.9536], ["Mg", 0.7443, 0.497, 0.5816], ["O", 0.5632, 0.5211, 0.7098], ["Mg", 0.0105, 0.0683, 0.8279], ["O", 0.6879, 0.849, 0.5837], ["Mg", 0.8048, 0.8514, 0.5422], ["Mg", 0.4424, 0.1023, 0.5883], ["O", 0.2695, 0.3475, 0.5527], ["O", 0.3394, 0.8221, 0.5919], ["Mg", 0.8238, 0.4633, 0.6578], ["Mg", 0.2282, 0.9358, 0.5795], ["O", 0.0751, 0.9522, 0.9471], ["O", 0.528, 0.9912, 0.6254], ["O", 0.2701, 0.0939, 0.5835], ["O", 0.8073, 0.0938, 0.9504], ["Mg", 0.4982, 0.86, 0.5726], ["Mg", 0.4138, 0.377, 0.9178], ["Mg", 0.2244, 0.4771, 0.8898], ["Mg", 0.5999, 0.4124, 0.5164], ["O", 0.7911, 0.6968, 0.8637], ["Mg", 0.5539, 0.3444, 0.7161], ["O", 0.6265, 0.2543, 0.4986], ["O", 0.6025, 0.1871, 0.6937], ["O", 0.972, 0.8035, 0.715], ["Mg", 0.7749, 0.5604, 0.8958], ["Mg", 0.3023, 0.7359, 0.5423], ["O", 0.9457, 0.4428, 0.772], ["O", 0.6134, 0.6213, 0.4565], ["O", 0.1255, 0.6839, 0.4614], ["O", 0.1855, 0.6165, 0.5471], ["Mg", 0.9063, 0.2692, 0.7688], ["Mg", 0.5816, 0.2929, 0.6048], ["O", 0.441, 0.4769, 0.8019], ["Mg", 0.167, 0.2881, 0.8412], ["O", 0.1612, 0.0008, 0.8534], ["O", 0.8476, 0.8588, 0.9834], ["Mg", 0.1541, 0.4557, 0.5364], ["O", 0.6597, 0.5691, 0.7929], ["Mg", 0.9571, 0.7867, 0.7757], ["O", 0.296, 0.3176, 0.8819], ["O", 0.7327, 0.8034, 0.4909], ["O", 0.1335, 0.3016, 0.7146], ["Mg", 0.3271, 0.6972, 0.6277], ["O", 0.7389, 0.5912, 0.6279], ["O", 0.2804, 0.062, 0.7597], ["O", 0.1106, 0.4439, 0.8496], ["Mg", 0.2286, 0.9919, 0.7116]]}, "definitions": "The barrier for holes is the channel's valence edge less the insulator's, and that for electrons is the insulator's conduction edge less the channel's. By our own rule, the glass's valence edge passes over one filled level for every 20 anions, which in oxides usually puts it 0.2 to 0.7 eV under the highest, and with nitrogen can put it further. Its conduction edge passes over up to as many empty levels that are spread over fewer than ten atoms.", "run_times": ["r²SCAN and HSE06 on the channel's crystal in our DFT code (8 atoms): 28 s on 16 vCPUs (AMD EPYC).", "melt, quench and vibrations of the glass with PET-MAD, 6 runs (132 atoms): 2,167 to 2,276 s each on 4 vCPUs (AMD EPYC).", "r²SCAN relaxation of the glass in our DFT code, 6 runs (132 atoms): 111 to 925 s each on 16 vCPUs (AMD EPYC, Intel Xeon).", "levels of the glass in our DFT code, once with HSE06 and twice with dielectric-dependent PBE0, 6 runs (132 atoms): 323 to 548 s each on 16 vCPUs (AMD EPYC).", "melt and quench of the insulator on the channel with PET-MAD, 10 runs (282 atoms): 941 to 1,641 s each on 16 vCPUs (AMD EPYC, Intel Xeon).", "r²SCAN relaxation of the stack in our DFT code, 10 runs (282 atoms): 175 to 472 s each on 16 vCPUs (AMD EPYC, Intel Xeon)."]}